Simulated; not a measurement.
{"formula": "La3SbO3", "space_group": "C2/m", "property": "electronic permittivity and Born charges", "method": {"name": "HSE06 perturbation theory, with the ions held, on the structure from r²SCAN", "program": "dft", "known_error": "In our tests of HSE06 on 19 crystals without moments, the electronic permittivity was typically 2% from the measured one, and at worst 35% too low."}, "notes": ["The structure's stability wasn't tested in HSE06.", "The values leave out spin–orbit coupling."], "caution": "Some of these results are doubtful; see the notes after them.", "structure": {"cell": {"a": 13.893, "b": 4.123, "c": 12.379, "beta": 118.66}, "sites": [["La", "4i", 0.1192, 0, 0.4442], ["La", "4i", 0.1279, 0, 0.8989], ["La", "4i", 0.3462, 0, 0.7933], ["Sb", "4i", 0.377, 0, 0.317], ["O", "4i", 0.064, 0, 0.2024], ["O", "4i", 0.3104, 0, 0.589], ["O", "4i", 0.3392, 0, 0.9883]], "relaxed_in": "r²SCAN", "starting_structure": "a measured one from the Crystallography Open Database"}, "values": {"electronic_permittivity": null, "refractive_index": null, "principal_refractive_indices": null, "birefringence": null, "reflectance_below_the_gap": null, "electronic_polarisability_Å3_per_formula_unit": null, "electronic_permittivity_tensor": null, "born_charges_e": null}, "ground_state": {"method": "r²SCAN", "program": "dft", "energy_above_hull_meV_per_atom": 0, "magnetic_order": "none"}, "notes_on_the_results": {"notes": ["The numbers that follow are only as calculated, and are too unsure to count as results. The response to a field didn't converge with the k-points of our usual mesh, and no finer one was run.", "Electronic permittivity ε∞, with the ions held: 8.49 along b, and from 6.08 to 6.69 in the plane of a and c, with a mean of 7.09. Well below the gap and above the vibrations, the mean gives a refractive index of 2.662, and the birefringence is 0.448.", "Born charges in e, as means over directions, with their range over an element's sites: La +4.09 to +4.38, Sb −3.13, O −3.39 to −3.13.", "Where the gap without exact exchange is narrow or closed, as it is here, HSE06's electronic permittivity can be far off.", "The remaining notes are on the crystal's structure and ground state.", "At its size, the gap in r²SCAN is typically 20 to 40% too narrow, by our tests, and can be under half the real one."]}, "run_times": {"this_property": ["HSE06 single point (14 atoms, 36 k-points): 26 s on 16 vCPUs (AMD EPYC).", "HSE06 DFPT permittivity and Born charges with their ground state (14 atoms, 36 k-points): 13 min on 32 vCPUs (AMD EPYC).", "Together these used 7.3 vCPU-hours."]}}